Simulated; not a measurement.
{"formula": "YScGe2O7", "space_group": "C2", "property": "Raman spectrum", "method": {"name": "harmonic modes at Γ, from force constants, Born charges and Raman tensors by perturbation theory in r²SCAN, with Placzek's formula for a powder's areas at 532 nm and 300 K, off resonance", "program": "The DFT code, with our own scripts for the modes, their symmetries and their areas", "known_error": "In our tests on 40 insulators, half of 110 measured Raman lines were met within 1.4%, and nine in ten within 7%; the line of largest area was the one that is measured strongest in 8 of 10 crystals (whose spectra we took from memory), and no efficiency was set against a measured one."}, "notes": ["Strongest means of largest area. Widths aren't calculated, and a narrow line may stand taller.", "Only a few kinds of bond are examined in naming a mode's motion, so it may also stretch others.", "Stability away from Γ wasn't calculated.", "The remaining notes are on the crystal's structure and ground state.", "The gap in r²SCAN is typically 20 to 30% too narrow, by our tests."], "structure": {"cell": {"a": 6.824, "b": 8.824, "c": 4.885, "beta": 101.49}, "sites": [["Y", "2a", 0, 0, 0], ["Sc", "2a", 0, 0.6088, 0], ["Ge", "4c", 0.2279, 0.292, 0.4137], ["O", "2b", 0, 0.2335, 0.5], ["O", "4c", 0.1023, 0.7995, 0.2692], ["O", "4c", 0.214, 0.4584, 0.2174], ["O", "4c", 0.2384, 0.6359, 0.7938]], "relaxed_in": "r²SCAN", "starting_structure": "a calculated one from the Alexandria database"}, "values": {"lines_allowed_by_symmetry": 30, "strongest_line_cm-1": 829, "strongest_line_percent_of_area": 18, "strongest_line_efficiency_1e-9_per_cm_per_sr": 54, "total_efficiency_1e-9_per_cm_per_sr": 310, "lines": [{"frequency_cm-1": 92, "symmetry": "B", "area_percent_of_strongest": 15, "kinetic_energy_and_motion": "O 51%, Y 35%"}, {"frequency_cm-1": 126, "symmetry": "B", "area_percent_of_strongest": 6, "kinetic_energy_and_motion": "O 39%, Ge 29%, Y 21%"}, {"frequency_cm-1": 158, "symmetry": "A", "area_percent_of_strongest": 22, "kinetic_energy_and_motion": "O 66%, Ge 23%; bends Ge₂O₇ groups"}, {"frequency_cm-1": 164, "symmetry": "B", "area_percent_of_strongest": 10, "kinetic_energy_and_motion": "O 54%, Y 24%, Ge 16%"}, {"frequency_cm-1": 166, "symmetry": "A", "area_percent_of_strongest": 22, "kinetic_energy_and_motion": "O 37%, Ge 29%, Y 29%"}, {"frequency_cm-1": 180, "symmetry": "B", "area_percent_of_strongest": 11, "kinetic_energy_and_motion": "Y 41%, O 34%, Ge 19%"}, {"frequency_cm-1": 218, "symmetry": "A", "area_percent_of_strongest": 5, "kinetic_energy_and_motion": "O 71%, Ge 20%; bends Ge₂O₇ groups"}, {"frequency_cm-1": 221, "symmetry": "B", "area_percent_of_strongest": 4, "kinetic_energy_and_motion": "O 45%, Sc 30%, Ge 22%"}, {"frequency_cm-1": 261, "symmetry": "A", "area_percent_of_strongest": 19, "kinetic_energy_and_motion": "O 50%, Ge 30%, Y 18%"}, {"frequency_cm-1": 273, "symmetry": "B", "area_percent_of_strongest": 6, "kinetic_energy_and_motion": "O 54%, Sc 32%"}, {"frequency_cm-1": 295, "symmetry": "B", "area_percent_of_strongest": 9, "kinetic_energy_and_motion": "O 78%; bends Ge₂O₇ groups"}, {"frequency_cm-1": 303, "symmetry": "A", "area_percent_of_strongest": 11, "kinetic_energy_and_motion": "O 42%, Sc 31%, Ge 24%"}, {"frequency_cm-1": 314, "symmetry": "A", "area_percent_of_strongest": 6, "kinetic_energy_and_motion": "O 56%, Sc 23%, Ge 16%; bends Ge₂O₇ groups"}, {"frequency_cm-1": 332, "symmetry": "B", "area_percent_of_strongest": 18, "kinetic_energy_and_motion": "O 78%; bends Ge₂O₇ groups"}, {"frequency_cm-1": 346, "symmetry": "A", "area_percent_of_strongest": 12, "kinetic_energy_and_motion": "O 74%; bends Ge₂O₇ groups"}, {"frequency_cm-1": 350, "symmetry": "B", "area_percent_of_strongest": 15, "kinetic_energy_and_motion": "O 52%, Sc 26%, Ge 20%; stretches Sc–O"}, {"frequency_cm-1": 372, "symmetry": "B", "area_percent_of_strongest": 17, "kinetic_energy_and_motion": "O 40%, Sc 27%, Ge 17%"}, {"frequency_cm-1": 385, "symmetry": "A", "area_percent_of_strongest": 44, "kinetic_energy_and_motion": "O 54%, Ge 30%; bends Ge₂O₇ groups"}, {"frequency_cm-1": 401, "symmetry": "A", "area_percent_of_strongest": 55, "kinetic_energy_and_motion": "O 88%; bends Ge₂O₇ groups"}, {"frequency_cm-1": 424, "symmetry": "B", "area_percent_of_strongest": 41, "kinetic_energy_and_motion": "O 76%; bends Ge₂O₇ groups"}, {"frequency_cm-1": 458, "symmetry": "A", "area_percent_of_strongest": 10, "kinetic_energy_and_motion": "O 67%, Ge 32%; bends Ge₂O₇ groups"}, {"frequency_cm-1": 486, "symmetry": "B", "area_percent_of_strongest": 6, "kinetic_energy_and_motion": "O 82%; bends Ge₂O₇ groups"}, {"frequency_cm-1": 567, "symmetry": "A", "area_percent_of_strongest": 13, "kinetic_energy_and_motion": "O 97%; bends Ge₂O₇ groups"}, {"frequency_cm-1": 725, "symmetry": "B", "area_percent_of_strongest": 3, "kinetic_energy_and_motion": "O 84%, Ge 16%; stretches Ge–O antisymmetrically"}, {"frequency_cm-1": 727, "symmetry": "A", "area_percent_of_strongest": 6, "kinetic_energy_and_motion": "O 86%; stretches Ge–O antisymmetrically"}, {"frequency_cm-1": 749, "symmetry": "B", "area_percent_of_strongest": 8, "kinetic_energy_and_motion": "O 91%; stretches Ge–O"}, {"frequency_cm-1": 771, "symmetry": "B", "area_percent_of_strongest": 56, "kinetic_energy_and_motion": "O 88%; stretches Ge–O antisymmetrically"}, {"frequency_cm-1": 787, "symmetry": "A", "area_percent_of_strongest": 18, "kinetic_energy_and_motion": "O 87%; stretches Ge–O antisymmetrically"}, {"frequency_cm-1": 829, "symmetry": "A", "area_percent_of_strongest": 100, "kinetic_energy_and_motion": "O 97%; stretches Ge–O symmetrically"}, {"frequency_cm-1": 913, "symmetry": "B", "area_percent_of_strongest": 1, "kinetic_energy_and_motion": "O 96%; stretches Ge–O antisymmetrically"}], "optical_modes_by_where_symmetry_allows_them": {"Raman and infrared": "14A + 16B"}, "mean_electronic_permittivity": 3.47}, "ground_state": {"method": "r²SCAN", "program": "dft", "energy_above_hull_meV_per_atom": 7, "magnetic_order": "none"}, "notes_on_the_results": {"notes": ["In the vibration at 829 cm⁻¹, with the largest move of an atom taken as 0.1 Å, the first-order changes of length include −0.01 to +0.10 Å for Ge–O (1.74 to 1.77 Å long, and changing most at 1.75), −0.08 to −0.05 Å for Sc–O (2.09 to 2.16 Å long, and changing most at 2.10) and −0.06 to −0.03 Å for Y–O (2.22 to 2.43 Å long, and changing most at 2.23).", "For the three strongest lines, the sites with at least 15% of the kinetic energy are: O4 (36%), O3 (33%) and O2 (28%) in the A line at 829 cm⁻¹; O3 (63%) in the B line at 771 cm⁻¹; O1 (40%) and O3 (31%) in the A line at 401 cm⁻¹. An element's sites are numbered in the structure's order.", "Polar modes are given at their transverse frequencies, with only the Raman area that is scattered within about 15 cm⁻¹ of those. Their longitudinal and oblique waves scatter at other frequencies, up to 945 cm⁻¹, and are left out of the lines, the total and the shares."]}, "run_times": {"this_property": ["r²SCAN DFPT Γ-point phonons, permittivity and Born charges with their ground state (11 atoms, 75 k-points, further k-points of its own for the field's response): 18 s on 16 vCPUs (AMD EPYC).", "r²SCAN DFPT Raman tensors and χ⁽²⁾ with their ground state (11 atoms, 36 k-points, 80-point k-mesh for the density and further k-points of its own for the field's response): 25 s on 16 vCPUs (AMD EPYC).", "Together these used 11 vCPU-minutes."]}}